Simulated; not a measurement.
{"formula": "Ta5Nb4Pd", "space_group": "P4/mmm", "property": "Bader charges", "method": {"name": "r²SCAN, with Bader's analysis of the density", "program": "our DFT code", "known_error": "In our tests on over 100 crystals, our DFT code's and VASP's mean charges of an element differed by 0.01 e in the median, and by about 0.3 e at most, in perchlorates, where our DFT code's match a calculation with all the electrons."}, "notes": ["Sites are numbered by element in the order of the structure's list, and are given only where an element's atoms differ by 0.05 e or more.", "A Bader charge is not an oxidation state: in a salt it's usually smaller, and in an alloy it also counts how the atoms share the space.", "Our own script averages the atoms' charges, and gives any maximum of the density on a bond between two like atoms of a non-metal or metalloid to those atoms.", "Electrons between the atoms, as in an electride, count as an atom's unless the density has a maximum there.", "The values leave out spin–orbit coupling."], "values": {"mean_charges_e": {"Ta": 0.15, "Nb": 0.12, "Pd": -1.22}, "charges_of_unlike_sites_e": {"Ta1": -0.12, "Ta2": -0.04, "Ta3": 0.47}, "mean_basin_volumes_Å3": {"Ta": 18.0, "Nb": 16.9, "Pd": 19.4}}, "structure": {"cell": {"a": 3.303, "c": 16.223}, "sites": [["Ta", "1a", 0, 0, 0], ["Ta", "2g", 0, 0, 0.2055], ["Ta", "2g", 0, 0, 0.4013], ["Nb", "2h", 0.5, 0.5, 0.101], ["Nb", "2h", 0.5, 0.5, 0.3051], ["Pd", "1d", 0.5, 0.5, 0.5]], "relaxed_in": "r²SCAN", "starting_structure": "a calculated one from the Alexandria database"}, "ground_state": {"method": "r²SCAN", "program": "our DFT code", "energy_above_hull_meV_per_atom": 47, "magnetic_order": "none"}, "run_times": {"this_property": ["Our DFT code, r²SCAN single point with Bader charges (10 atoms, 484 k-points): 45 s on 4 vCPUs (AMD EPYC)."]}}